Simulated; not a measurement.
{"formula": "LaCoGe3", "space_group": "I4mm", "property": "plasma frequency and Fermi velocity", "method": {"name": "r²SCAN", "program": "The DFT code and BoltzTraP2 26.3.1", "known_error": "In our tests on 28 metals, its plasma frequencies missed the measured ones by 13% in the median and were mostly too high, most of all in the magnets Fe and FeSn, at 1.7 and 2.6 times the measured."}, "notes": ["BoltzTraP2 interpolated the bands from 210 irreducible k-points. The sums over the Fermi surface are at 300 K, without spin–orbit coupling. The plasma frequency is Drude's, unscreened. All electrons are taken to have one mean free path λ, which isn't calculated. Correlations that make electrons heavier are left out."], "values": {"plasma_frequency_eV": 3.46, "rms_fermi_velocity_1e5_m_per_s": 4.91, "resistivity_times_mean_free_path_1e-16_ohm_m2": 21.0, "lowest_plasma_frequency_eV": 3.37, "highest_plasma_frequency_eV": 3.64, "resistivity_times_mean_free_path_along_best_axis_1e-16_ohm_m2": 17.5, "resistivity_times_mean_free_path_along_worst_axis_1e-16_ohm_m2": 23.4}, "structure": {"cell": {"a": 4.342, "c": 9.855}, "sites": [["La", "2a", 0, 0, 0], ["Co", "2a", 0, 0, 0.334], ["Ge", "2a", 0, 0, 0.5668], ["Ge", "4b", 0, 0.5, 0.2415]], "relaxed_in": "r²SCAN", "starting_structure": "a measured one from the Crystallography Open Database"}, "ground_state": {"method": "r²SCAN", "program": "dft", "energy_above_hull_meV_per_atom": 0, "magnetic_order": "none"}, "notes_on_the_results": {"notes": ["The plasma frequency is 3.37 eV in the ab plane and 3.64 along c, with a root mean square of 3.46.", "The resistivity times λ is 23.4 × 10⁻¹⁶ Ω m² in the ab plane and 17.5 along c, with a harmonic mean of 21.0."]}, "run_times": {"this_property": ["r²SCAN single point with band energies, 3 runs (5 atoms, 512 k-points): from 14 s (bands at 89 k-points) to 27 s (bands at 320 k-points) on 4 vCPUs (AMD EPYC), summing to 63 s.", "BoltzTraP2, band interpolation and Boltzmann transport, 2 runs (5 atoms, 3 bands): 6 s (89 irreducible k-points) and 6 s (210 irreducible k-points) on 4 vCPUs (AMD EPYC).", "Together these used 5.0 vCPU-minutes."]}}